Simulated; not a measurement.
{"formula": "Ca6Mg2N", "space_group": "Fm-3m", "property": "optical response and colour of a metal", "method": {"name": "r²SCAN", "program": "dft", "known_error": "In our tests on 21 metals, its reflectance near 633 nm missed the measured one by 4 percentage points in the median, but by 19 to 28 in copper, TiN and AuAl₂, and in an earlier test by 38 in VN."}, "notes": ["The spectrum is that of independent particles, without local fields or spin–orbit coupling. The free electrons' damping isn't calculated, but taken as 0.1 eV. The transitions between bands are smeared by 0.1 eV, and their lifetimes, which would smooth peaks and dips, are left out.", "A reflectance is a flat surface's at normal incidence, and the colour is that of its mirror reflection in daylight. They and ε are means over polarisations. The film is free-standing and has that mean ε, and the sunlight is AM1.5G. The sphere is far smaller than the wavelength, and a value for a range is a mean over photon energy. The dip is the lowest clear local minimum from 390 to 750 nm, and its place is only rough.", "These are the figures of the magnetic order that is given, and can change much with that order. The plasma energy and colour can be far off if the moments are false.", "The lowest plasmon is taken as the first energy at which ε₁ rises through zero with an ε₂ under 2, or under 5 if that zero is sharp. The strongest peak of energy loss can lie far higher. Over 8 eV ε₁ often grazes zero, so the plasmon can be many eV wide, and another zero could have counted. Its energy hasn't been tested against measurement."], "caution": "The crystal's structure or ground state is in some doubt; see the notes after the results.", "structure": {"cell": {"a": 10.315}, "sites": [["Ca", "24e", 0.2353, 0, 0], ["Mg", "8c", 0.25, 0.25, 0.25], ["N", "4a", 0, 0, 0]], "relaxed_in": "r²SCAN", "starting_structure": "a calculated one from the Alexandria database"}, "values": {"unscreened_plasma_energy_of_free_electrons_eV": 3.52, "lowest_plasmon_eV": 9.7, "interband_onset_eV": null, "reflectance_percent": {"450 nm": 48, "550 nm": 53, "633 nm": 59, "650 nm": 61}, "permittivity_at_633_nm": {"ε1": -5.9, "ε2": 7.4}, "dip_in_reflectance": {"wavelength_nm": 420, "reflectance_percent": 44}, "interband_ε2": {"0.5 eV": 31, "0.75 eV": 9.7, "1 eV": 8.9, "1.25 eV": 19, "1.5 eV": 18, "2 eV": 7.0, "3 eV": 4.7, "5 eV": 3.0}, "plasmonic_quality_−ε1/ε2_at_633_nm": 0.79, "colour_CIELAB": {"L*": 78, "a*": 1, "b*": 5, "C*": 5}, "sunlight_absorbed_by_an_opaque_piece_percent": 43, "daylight_through_a_10_nm_film_percent": 49, "absorption_of_a_small_sphere_in_water_um2_per_um3": {"400 to 700 nm": 43, "700 to 1350 nm": 8.8}, "mean_interband_ε2_from_800_to_2500_nm": 15}, "ground_state": {"method": "r²SCAN", "program": "dft", "energy_above_hull_meV_per_atom": 0, "magnetic_order": "ferromagnetic", "kind_of_order_is_decided_in_this_method": false}, "notes_on_the_results": {"notes": ["The mean ε₁ first rises through zero at 1.07 eV, but with an ε₂ of 11 that is too damped to count as a plasmon. The lowest zero that is sharp, or has little loss, is the plasmon at 9.70 eV.", "Up to 8 eV, the mean ε₂ of the transitions between bands has local peaks of 23 at 1.4 eV and 3.3 at 4.7 eV. It is already over 1 at 0.3 eV, the lowest energy that is looked at, so no onset is given. A clear window, in which it stays under 1 just above the plasmon, is looked for only where the plasmon lies under 5 eV.", "Between 0.5 and 5 eV, a small sphere of it in water absorbs with its most prominent peak at 3.44 eV, where its cross-section for each volume is 122 μm² per μm³ and ε is −2.4 + 2.5i. The sphere's plasmon needs ε₁ near −3.5 and a small ε₂.", "The remaining notes are on the crystal's structure and ground state.", "The magnetic order is undecided, since a rougher run with opposed spins, which are slight within the atomic spheres, ended near or below parallel spins and wasn't followed up. DFT often gives a metal weak moments that the real one lacks, so this one's may not be real."]}, "run_times": {"this_property": ["r²SCAN single point with independent-particle optics (9 atoms, 7×7×7 k-mesh, 148 bands, k·p interpolation between the k-points, spin-polarised): 98 s on 4 vCPUs (AMD EPYC)."]}}